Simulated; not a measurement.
{"formula": "ScRhP", "space_group": "P-62m", "property": "Bader charges", "method": {"name": "r²SCAN, with Bader's analysis of the density", "program": "our DFT code", "known_error": "In our tests on over 100 crystals, our DFT code's and VASP's mean charges of an element differed by 0.01 e in the median, and by about 0.3 e at most, in perchlorates, where our DFT code's match a calculation with all the electrons."}, "notes": ["Sites are numbered by element in the order of the structure's list, and are given only where an element's atoms differ by 0.05 e or more.", "A Bader charge is not an oxidation state: in a salt it's usually smaller, and in an alloy it also counts how the atoms share the space.", "Our own script averages the atoms' charges, and gives any maximum of the density on a bond between two like atoms of a non-metal or metalloid to those atoms.", "Electrons between the atoms, as in an electride, count as an atom's unless the density has a maximum there."], "caution": "The crystal's structure or ground state is in some doubt; see the notes after the results.", "values": {"mean_charges_e": {"Sc": 1.61, "Rh": -0.56, "P": -1.04}, "charges_of_unlike_sites_e": {"P1": -0.68, "P2": -1.22}, "mean_basin_volumes_Å3": {"Sc": 10.1, "Rh": 17.4, "P": 17.6}}, "structure": {"cell": {"a": 6.401, "c": 3.818}, "sites": [["Sc", "3f", 0.419, 0, 0], ["Rh", "3g", 0.7515, 0, 0.5], ["P", "1a", 0, 0, 0], ["P", "2d", "1/3", "2/3", 0.5]], "relaxed_in": "r²SCAN", "starting_structure": "a calculated one from the Alexandria database"}, "ground_state": {"method": "r²SCAN", "program": "our DFT code", "energy_above_hull_meV_per_atom": 7, "magnetic_order": "none"}, "notes_on_the_results": {"notes": ["The remaining notes are on the crystal's structure and ground state.", "The crystal lies 7 meV per atom above another structure of this formula, one built by analogy with a form of ScCoP, in space group Pnma."]}, "run_times": {"this_property": ["Our DFT code, r²SCAN single point with Bader charges (9 atoms, 832 k-points): 23 s on 4 vCPUs (AMD EPYC)."]}}